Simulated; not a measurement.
{"formula": "Sr2ZnAsP", "space_group": "Cmc2_1", "property": "large polarons", "method": {"name": "r²SCAN+rVV10, by Fröhlich's model and Feynman's solution of it, from the band masses, the Born charges and the vibrations at Γ, with the response to a field in r²SCAN", "program": "dft", "known_error": "In our tests on six simple semiconductors and halides, the electrons' coupling lay within 20% of the value that follows from measurements in five (listed by Devreese, arXiv:cond-mat/0004497) and was half of it in CuCl (whose measured phonon we took from memory), and holes, edges of d or f bands and compounds of Pb, Bi or Po weren't tested."}, "notes": ["Spin–orbit coupling is left out. Where an edge is made of the levels of As, other than s levels, it can change that carrier's mass severalfold, and the other values change with the mass.", "Masses are in electron masses, at the polar phonons' energy from each band edge, and α is the Fröhlich coupling. The model leaves out short-range forces, which can trap a carrier whatever its α.", "Here k is in the reciprocal vectors of the cell that is given."], "caution": "Some of these results are doubtful; see the notes after them.", "structure": {"cell": {"a": 4.242, "b": 16.143, "c": 7.559}, "sites": [["Sr", "4a", 0, 0.0352, 0], ["Sr", "4a", 0, 0.2102, 0.3392], ["Zn", "4a", 0, 0.4053, 0.1476], ["As", "4a", 0, 0.4357, 0.7963], ["P", "4a", 0, 0.1642, 0.723]], "relaxed_in": "r²SCAN+rVV10", "starting_structure": "a calculated one from the Open Quantum Materials Database"}, "values": {"electron_frohlich_coupling": 0.532, "electron_polaron_binding_meV": 15, "electron_polaron_mass_m_e": 0.21, "hole_frohlich_coupling": 0.863, "hole_polaron_binding_meV": 23, "hole_polaron_mass_m_e": 0.45, "mean_longitudinal_polar_phonon_meV": 27}, "ground_state": {"method": "r²SCAN+rVV10", "program": "dft", "energy_above_hull_meV_per_atom": 0, "magnetic_order": "none"}, "notes_on_the_results": {"notes": ["ε∞ is 8.70 and ε₀ is 16.2, and 1/ε∞ − 1/ε₀, as a mean over directions, is 0.0533. The longitudinal polar modes that screen most lie between 18 and 36 meV.", "Electrons, at Γ: the conductivity mass is 0.19, and α uses ⟨√m⟩² = 0.19. Summed over the polar modes, α is 0.53, and with a mean phonon of 27 meV the length √(ħ/2mω) is 27.0 Å. The polaron is bound by 14.6 meV, and its mass is 0.21. Another valley at the zone-boundary point k = (0, 1, 0), 0.08 eV further from the gap, is left out.", "Holes, at Γ: the conductivity mass is 0.37, and α uses ⟨√m⟩² = 0.48. Summed over the polar modes, α is 0.86, and with a mean phonon of 27 meV the length √(ħ/2mω) is 17.3 Å. The polaron is bound by 23.2 meV, and its mass is 0.45. With the band's anisotropy, the coupling is taken to add to the polaron's mass as α = 1.12 would in a round band. By direction and band, the masses run from about 0.15 to 1.1 or more, so one mass stands for them only roughly.", "With so narrow a calculated gap, ε∞ and a light band's mass can be far off, and the polarons' values with them.", "The remaining notes are on the crystal's structure and ground state.", "At its size, the gap in r²SCAN+rVV10 is typically 20 to 40% too narrow, by our tests, and can be under half the real one."]}, "run_times": {"this_property": ["r²SCAN+rVV10 finite-difference Γ-point phonons with their ground state (10 atoms, 80 k-points): 73 s on 16 vCPUs (AMD EPYC).", "r²SCAN DFPT permittivity and Born charges with their ground state (10 atoms, 80 k-points, 640-point k-mesh for the density and further k-points of its own for the field's response): 1.7 min on 16 vCPUs (AMD EPYC).", "r²SCAN+rVV10 single point with band energies (10 atoms, 80 k-points, bands at 56 k-points): 10 s on 16 vCPUs (AMD EPYC).", "r²SCAN+rVV10 single point with band energies, 3 runs (10 atoms, 80 k-points, bands at 4 k-points): 15 to 17 s each on 4 vCPUs (AMD EPYC), summing to 48 s.", "Together these used 53 vCPU-minutes."]}}